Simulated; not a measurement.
{"material": "amorphous Lu₀.₇Si₀.₃O₁.₆₅ on InGaAs₂", "family": "amorphous insulators on silicon, germanium and other cubic channels", "design": {"channel": "InGaAs2", "host": "Lu", "guest": "Si", "share": 0.3, "nitrogen": 0}, "what": "one periodic stack of amorphous Lu₀.₇Si₀.₃O₁.₆₅ and InGaAs₂(001), with two interfaces", "formula": "Ga24In24Lu38As40O101Si16", "method": "A stack is periodic, with two abrupt interfaces on InGaAs₂(001), and has no native oxide, interlayer, hydrogen or fixed charge. Both of the channel's faces end in Ga and In. The insulator has just enough extra anions to take the electrons of the faces' cut bonds. The channel is an unstrained, ordered cell of eight atoms, and not a random alloy. The insulator was melted and quenched between the faces by the learned potential PET-MAD, with every mass set to 25 u, under restraints that keep the channel whole, its back bonds free of anions, the anions apart and the film unpolarised. Then r²SCAN relaxed it for up to about eight steps at one k-point, with the channel's inner planes held, and lined up the two sides by the potentials at their atoms. The insulator's edges are medians over 6 cells of the glass alone, which PET-MAD quenched and r²SCAN relaxed. They are from PBE0 with 1/ε∞ of exact exchange, in one snapshot of PET-MAD's zero-point and 300 K vibrations. The channel's edges are HSE06's at r²SCAN's lattice, with the valence edge raised as spin–orbit coupling raises r²SCAN's. The code is our DFT code, but for the channel's lattice and spin–orbit shift and the glass's ε∞, which are VASP's.", "check_against_measurements": {"summary": "This method failed its check, against internal photoemission from one group on 12 channels and photoemission from seven groups on silicon. Between channels, a change in the insulator's conduction edge over the channel's valence edge was 0.68 eV off (root mean square), where 0.5 was allowed and predicting no change gives 0.70. A change of insulator was 0.69 eV off for electrons, against 0.64, and 0.87 for holes, against 0.92. Without silica, both were about twice as far off as predicting no change. Against internal photoemission, the conduction edges of insulators other than silica lay 0.5 eV too low on silicon, on average, and 0.5 eV too high on germanium. Barriers for holes were 0.7 eV too high on average, and Al₂O₃'s and HfO₂'s on silicon 0.9 to 2.3 eV too high. Nine of the alloy channels weren't compared, SiGe among them. The channel's gap, which the barrier for electrons subtracts, is unchecked, as are the density, the permittivity and the bonds.", "properties": {}}, "caveats": ["The potential feels no long-range field, and it sets where the ions near the interface end up, and so the interface's dipole. Melting eight pairs again in r²SCAN moved their mean barriers by up to 0.7 eV, and the standard errors leave that out.", "A stack has a gap if r²SCAN gives it over 0.3 eV at its one k-point. The others are averaged in, and the mean is unsound if they are the majority.", "By our own rule, a cell is partly crystallised if its cations' strongest Bragg peak is over half a perfect crystal's. Glassy ones have 0.15 to 0.4 of it, and some lie between.", "The hybrid's gaps of these glasses can miss those of real films by about 2 eV either way. Silica's is 9.9 eV against a measured 8.9 (Afanas'ev and Stesmans, 2000)."], "this_stack": {"electron_barrier_ev": 3.025, "hole_barrier_ev": 3.039, "r2scan_gap_at_one_k_point_ev": 1.456}, "mean_of_all_stacks": {"electron_barrier_ev": 3.124, "hole_barrier_ev": 2.944, "percent_with_a_gap": 100.0}, "partly_crystallised": false, "strongest_bragg_peak_of_the_cations": 0.239, "mean_atom_of_the_channel_faces": {"bonds_to_insulator_anions": 2.125, "bonds_to_insulator_cations": 0.25, "bonds_along_the_face": 0.0, "share_with_under_four_bonds": 0.062}, "largest_force_left_ev_angstrom": 0.094, "quench_ps": 14.1, "structure_from_learned_potential": {"lattice_angstrom": [[11.782, 0.0, 0.0], [0.0, 11.782, 0.0], [0.0, 0.0, 32.107]], "sites_fractional": [["Ga", 0.9815, 0.9944, 0.4447], ["In", 0.2784, 0.2737, 0.4513], ["Ga", 0.0259, 0.5256, 0.4622], ["In", 0.2383, 0.7442, 0.4547], ["Ga", 0.5335, 0.0152, 0.4652], ["In", 0.7387, 0.2426, 0.4567], ["Ga", 0.4839, 0.4839, 0.4615], ["In", 0.7586, 0.7641, 0.4583], ["As", 0.1176, 0.3834, 0.4132], ["As", 0.4005, 0.1235, 0.4149], ["As", 0.1174, 0.8777, 0.408], ["As", 0.3923, 0.6295, 0.4156], ["As", 0.6119, 0.3774, 0.4133], ["As", 0.882, 0.1394, 0.4076], ["As", 0.6178, 0.881, 0.4134], ["As", 0.8877, 0.626, 0.4156], ["Ga", 0.0071, 0.2589, 0.3653], ["In", 0.2584, 0.0084, 0.3668], ["Ga", 0.9982, 0.7476, 0.3661], ["In", 0.2554, 0.506, 0.3672], ["Ga", 0.5023, 0.2503, 0.3663], ["In", 0.7492, 0.0007, 0.3655], ["Ga", 0.5041, 0.7545, 0.3677], ["In", 0.7522, 0.5029, 0.3682], ["As", 0.1151, 0.125, 0.3211], ["As", 0.385, 0.375, 0.3211], ["As", 0.1151, 0.625, 0.3211], ["As", 0.385, 0.875, 0.3211], ["As", 0.6151, 0.125, 0.3211], ["As", 0.885, 0.375, 0.3211], ["As", 0.6151, 0.625, 0.3211], ["As", 0.885, 0.875, 0.3211], ["Ga", 0.0, 0.0, 0.2752], ["In", 0.25, 0.25, 0.2752], ["Ga", 0.0, 0.5, 0.2752], ["In", 0.25, 0.75, 0.2752], ["Ga", 0.5, 0.0, 0.2752], ["In", 0.75, 0.25, 0.2752], ["Ga", 0.5, 0.5, 0.2752], ["In", 0.75, 0.75, 0.2752], ["As", 0.1151, 0.375, 0.2293], ["As", 0.385, 0.125, 0.2293], ["As", 0.1151, 0.875, 0.2293], ["As", 0.385, 0.625, 0.2293], ["As", 0.6151, 0.375, 0.2293], ["As", 0.885, 0.125, 0.2293], ["As", 0.6151, 0.875, 0.2293], ["As", 0.885, 0.625, 0.2293], ["Ga", 0.0, 0.25, 0.1835], ["In", 0.25, 0.0, 0.1835], ["Ga", 0.0, 0.75, 0.1835], ["In", 0.25, 0.5, 0.1835], ["Ga", 0.5, 0.25, 0.1835], ["In", 0.75, 0.0, 0.1835], ["Ga", 0.5, 0.75, 0.1835], ["In", 0.75, 0.5, 0.1835], ["As", 0.1151, 0.125, 0.1376], ["As", 0.385, 0.375, 0.1376], ["As", 0.1151, 0.625, 0.1376], ["As", 0.385, 0.875, 0.1376], ["As", 0.6151, 0.125, 0.1376], ["As", 0.885, 0.375, 0.1376], ["As", 0.6151, 0.625, 0.1376], ["As", 0.885, 0.875, 0.1376], ["Ga", 0.0097, 0.9921, 0.0916], ["In", 0.2504, 0.2477, 0.0922], ["Ga", 0.0063, 0.4983, 0.0909], ["In", 0.2466, 0.7541, 0.0881], ["Ga", 0.4996, 0.9978, 0.093], ["In", 0.753, 0.2468, 0.0945], ["Ga", 0.4965, 0.504, 0.0946], ["In", 0.7567, 0.7446, 0.0888], ["As", 0.0991, 0.3553, 0.0495], ["As", 0.3786, 0.1109, 0.0464], ["As", 0.1205, 0.8857, 0.0363], ["As", 0.3742, 0.6065, 0.0444], ["As", 0.6218, 0.3811, 0.0522], ["As", 0.8842, 0.1142, 0.0507], ["As", 0.6201, 0.8844, 0.0447], ["As", 0.8968, 0.6221, 0.0385], ["Ga", 0.9777, 0.2081, 0.9919], ["In", 0.2249, 0.0476, 0.9855], ["Ga", 0.9998, 0.7638, 0.9887], ["In", 0.2532, 0.4378, 0.0029], ["Ga", 0.4971, 0.2529, 0.015], ["In", 0.7909, 0.9835, 0.9963], ["Ga", 0.5192, 0.7256, 0.0156], ["In", 0.7693, 0.469, 0.9996], ["O", 0.9982, 0.8601, 0.5481], ["O", 0.7715, 0.4069, 0.736], ["O", 0.8754, 0.1241, 0.9538], ["O", 0.7148, 0.5706, 0.8274], ["O", 0.7969, 0.9511, 0.7316], ["O", 0.4631, 0.9595, 0.5092], ["Si", 0.4815, 0.9531, 0.6596], ["O", 0.8203, 0.236, 0.6029], ["O", 0.202, 0.4459, 0.7804], ["Si", 0.8953, 0.2017, 0.6438], ["O", 0.6225, 0.0956, 0.7539], ["O", 0.0897, 0.8938, 0.7243], ["O", 0.5177, 0.8557, 0.9152], ["O", 0.6492, 0.1078, 0.4856], ["O", 0.0359, 0.706, 0.8483], ["O", 0.897, 0.3472, 0.9734], ["O", 0.7226, 0.3033, 0.8097], ["Lu", 0.9382, 0.3022, 0.7467], ["O", 0.5887, 0.2537, 0.5669], ["Si", 0.6754, 0.8001, 0.6379], ["O", 0.8736, 0.904, 0.4776], ["O", 0.4979, 0.0845, 0.6683], ["O", 0.3576, 0.2917, 0.7044], ["Si", 0.4289, 0.4308, 0.8485], ["O", 0.5833, 0.1958, 0.9683], ["O", 0.6884, 0.8079, 0.8534], ["Si", 0.2145, 0.8569, 0.7411], ["O", 0.3264, 0.6133, 0.6351], ["O", 0.7772, 0.4562, 0.6542], ["O", 0.3544, 0.3315, 0.8268], ["Lu", 0.7168, 0.1424, 0.5476], ["Lu", 0.6153, 0.6188, 0.5536], ["Lu", 0.7309, 0.7933, 0.9238], ["Lu", 0.6643, 0.3759, 0.6083], ["O", 0.9724, 0.5796, 0.7679], ["O", 0.1799, 0.4034, 0.6603], ["O", 0.0632, 0.1809, 0.7261], ["O", 0.7999, 0.8465, 0.6519], ["O", 0.8237, 0.25, 0.6846], ["Lu", 0.0691, 0.839, 0.8903], ["Lu", 0.237, 0.5914, 0.9084], ["Lu", 0.4668, 0.6892, 0.7081], ["O", 0.2423, 0.886, 0.8562], ["O", 0.4394, 0.6995, 0.5657], ["Lu", 0.5243, 0.034, 0.9379], ["O", 0.0471, 0.2631, 0.8919], ["O", 0.8844, 0.8532, 0.8843], ["O", 0.5795, 0.8977, 0.6273], ["Si", 0.4918, 0.7223, 0.9242], ["O", 0.2246, 0.2382, 0.5106], ["O", 0.6199, 0.8491, 0.7791], ["O", 0.1591, 0.4796, 0.9513], ["O", 0.7038, 0.9763, 0.9379], ["O", 0.2414, 0.8138, 0.5123], ["O", 0.3149, 0.3572, 0.5876], ["Lu", 0.7551, 0.2584, 0.9383], ["Lu", 0.3663, 0.8775, 0.5518], ["O", 0.8418, 0.0022, 0.5577], ["O", 0.9278, 0.0695, 0.6515], ["Lu", 0.8548, 0.6074, 0.6263], ["O", 0.8087, 0.2666, 0.5153], ["O", 0.4841, 0.883, 0.7028], ["O", 0.4576, 0.0645, 0.8197], ["O", 0.6874, 0.7166, 0.5101], ["Si", 0.2846, 0.786, 0.825], ["O", 0.6255, 0.7235, 0.6761], ["O", 0.125, 0.9148, 0.6363], ["O", 0.2915, 0.9629, 0.7548], ["Lu", 0.9059, 0.3746, 0.5557], ["Lu", 0.3681, 0.4146, 0.758], ["O", 0.2382, 0.0067, 0.5724], ["Lu", 0.944, 0.8951, 0.6144], ["O", 0.5147, 0.4679, 0.6013], ["O", 0.5841, 0.6982, 0.9643], ["O", 0.7323, 0.1687, 0.8811], ["O", 0.3709, 0.4589, 0.8934], ["O", 0.5527, 0.492, 0.512], ["O", 0.6187, 0.3274, 0.676], ["O", 0.4806, 0.1643, 0.8929], ["O", 0.5509, 0.6441, 0.8877], ["Si", 0.9236, 0.9496, 0.5224], ["O", 0.1888, 0.1473, 0.852], ["Lu", 0.1694, 0.7372, 0.6557], ["Lu", 0.1947, 0.2313, 0.6864], ["Lu", 0.5234, 0.2129, 0.7128], ["O", 0.1993, 0.7728, 0.7837], ["O", 0.8076, 0.6342, 0.9075], ["Lu", 0.8619, 0.6901, 0.8455], ["O", 0.0856, 0.6314, 0.696], ["O", 0.5245, 0.318, 0.7686], ["O", 0.3662, 0.6886, 0.9368], ["Lu", 0.5591, 0.6888, 0.8194], ["Si", 0.7517, 0.0528, 0.762], ["O", 0.0007, 0.7205, 0.6122], ["O", 0.9944, 0.4785, 0.6138], ["O", 0.2266, 0.1133, 0.6435], ["Lu", 0.3666, 0.4385, 0.648], ["O", 0.8371, 0.3869, 0.8929], ["Si", 0.9756, 0.5822, 0.7181], ["O", 0.9979, 0.3275, 0.8054], ["O", 0.3619, 0.9303, 0.6316], ["O", 0.5992, 0.6394, 0.7536], ["O", 0.8624, 0.6415, 0.698], ["Si", 0.746, 0.3678, 0.6898], ["O", 0.7683, 0.4949, 0.5736], ["O", 0.1133, 0.4852, 0.866], ["Si", 0.2355, 0.9917, 0.6232], ["O", 0.1227, 0.1851, 0.9763], ["O", 0.5537, 0.3779, 0.8636], ["Si", 0.3234, 0.6503, 0.5863], ["Lu", 0.0114, 0.4188, 0.9197], ["Lu", 0.8504, 0.0278, 0.8962], ["O", 0.2399, 0.7625, 0.5909], ["O", 0.9563, 0.107, 0.8489], ["Lu", 0.1222, 0.5954, 0.8064], ["Lu", 0.4864, 0.3263, 0.9273], ["Lu", 0.5761, 0.2037, 0.8313], ["O", 0.8571, 0.1403, 0.7595], ["O", 0.0123, 0.045, 0.5013], ["Lu", 0.8641, 0.2674, 0.8439], ["O", 0.0134, 0.2755, 0.6488], ["O", 0.1062, 0.6489, 0.4805], ["Lu", 0.333, 0.05, 0.8678], ["Lu", 0.6928, 0.5085, 0.8903], ["O", 0.413, 0.5205, 0.7072], ["O", 0.7079, 0.7107, 0.6017], ["O", 0.0869, 0.7327, 0.9422], ["O", 0.4131, 0.803, 0.8072], ["O", 0.242, 0.5707, 0.5571], ["Lu", 0.1302, 0.1283, 0.5427], ["O", 0.0651, 0.0204, 0.9074], ["O", 0.0566, 0.2726, 0.5661], ["Lu", 0.4672, 0.9547, 0.7685], ["O", 0.9834, 0.4442, 0.6992], ["O", 0.3926, 0.34, 0.9828], ["O", 0.2709, 0.6624, 0.8461], ["Lu", 0.1815, 0.3938, 0.5459], ["O", 0.016, 0.4608, 0.5142], ["Lu", 0.7429, 0.7574, 0.7283], ["Lu", 0.1114, 0.7149, 0.5451], ["Lu", 0.457, 0.3647, 0.5482], ["O", 0.6517, 0.4136, 0.9473], ["Si", 0.7255, 0.8696, 0.8107], ["Lu", 0.9709, 0.0262, 0.7184], ["Si", 0.0446, 0.4123, 0.6534], ["Lu", 0.6493, 0.4497, 0.7825], ["O", 0.8246, 0.7907, 0.7907], ["O", 0.8638, 0.8342, 0.9727], ["O", 0.3684, 0.3955, 0.4851], ["O", 0.7504, 0.0053, 0.812], ["O", 0.4629, 0.5215, 0.8117], ["O", 0.2814, 0.7739, 0.7078], ["Lu", 0.1632, 0.3361, 0.8326], ["O", 0.3383, 0.0283, 0.9365], ["Si", 0.0696, 0.1306, 0.8773]]}, "structure_after_r2scan": {"lattice_angstrom": [[11.782, 0.0, 0.0], [0.0, 11.782, 0.0], [0.0, 0.0, 32.107]], "sites_fractional": [["Ga", 0.9832, 0.9964, 0.4502], ["In", 0.2748, 0.2632, 0.4531], ["Ga", 0.0253, 0.5265, 0.4606], ["In", 0.2424, 0.7487, 0.4496], ["Ga", 0.5374, 0.0146, 0.466], ["In", 0.7378, 0.2447, 0.4581], ["Ga", 0.4705, 0.481, 0.4648], ["In", 0.7581, 0.7631, 0.4589], ["As", 0.1162, 0.3776, 0.4147], ["As", 0.4034, 0.1225, 0.4154], ["As", 0.1128, 0.8833, 0.4082], ["As", 0.3951, 0.6266, 0.415], ["As", 0.6055, 0.3774, 0.4156], ["As", 0.8843, 0.1393, 0.4108], ["As", 0.6186, 0.8801, 0.4138], ["As", 0.8866, 0.6268, 0.4152], ["Ga", 0.006, 0.2567, 0.3657], ["In", 0.2587, 0.0095, 0.3671], ["Ga", 0.9974, 0.7483, 0.3661], ["In", 0.2532, 0.5029, 0.368], ["Ga", 0.5024, 0.2508, 0.3665], ["In", 0.7515, 0.0021, 0.3667], ["Ga", 0.5059, 0.7543, 0.3672], ["In", 0.749, 0.5006, 0.3691], ["As", 0.1151, 0.125, 0.3211], ["As", 0.385, 0.375, 0.3211], ["As", 0.1151, 0.625, 0.3211], ["As", 0.385, 0.875, 0.3211], ["As", 0.6151, 0.125, 0.3211], ["As", 0.885, 0.375, 0.3211], ["As", 0.6151, 0.625, 0.3211], ["As", 0.885, 0.875, 0.3211], ["Ga", 0.0, 0.0, 0.2752], ["In", 0.25, 0.25, 0.2752], ["Ga", 0.0, 0.5, 0.2752], ["In", 0.25, 0.75, 0.2752], ["Ga", 0.5, 0.0, 0.2752], ["In", 0.75, 0.25, 0.2752], ["Ga", 0.5, 0.5, 0.2752], ["In", 0.75, 0.75, 0.2752], ["As", 0.1151, 0.375, 0.2293], ["As", 0.385, 0.125, 0.2293], ["As", 0.1151, 0.875, 0.2293], ["As", 0.385, 0.625, 0.2293], ["As", 0.6151, 0.375, 0.2293], ["As", 0.885, 0.125, 0.2293], ["As", 0.6151, 0.875, 0.2293], ["As", 0.885, 0.625, 0.2293], ["Ga", 0.0, 0.25, 0.1835], ["In", 0.25, 0.0, 0.1835], ["Ga", 0.0, 0.75, 0.1835], ["In", 0.25, 0.5, 0.1835], ["Ga", 0.5, 0.25, 0.1835], ["In", 0.75, 0.0, 0.1835], ["Ga", 0.5, 0.75, 0.1835], ["In", 0.75, 0.5, 0.1835], ["As", 0.1151, 0.125, 0.1376], ["As", 0.385, 0.375, 0.1376], ["As", 0.1151, 0.625, 0.1376], ["As", 0.385, 0.875, 0.1376], ["As", 0.6151, 0.125, 0.1376], ["As", 0.885, 0.375, 0.1376], ["As", 0.6151, 0.625, 0.1376], ["As", 0.885, 0.875, 0.1376], ["Ga", 0.007, 0.9937, 0.0903], ["In", 0.2506, 0.2463, 0.0913], ["Ga", 0.0048, 0.4988, 0.0906], ["In", 0.2474, 0.7533, 0.0873], ["Ga", 0.4957, 0.0016, 0.0924], ["In", 0.7501, 0.2492, 0.0936], ["Ga", 0.4951, 0.505, 0.0934], ["In", 0.7557, 0.7444, 0.0882], ["As", 0.0917, 0.3512, 0.051], ["As", 0.3671, 0.1017, 0.0451], ["As", 0.1166, 0.8832, 0.0357], ["As", 0.3707, 0.6054, 0.0426], ["As", 0.6131, 0.377, 0.0508], ["As", 0.8747, 0.11, 0.05], ["As", 0.6167, 0.8836, 0.0456], ["As", 0.8918, 0.6173, 0.0377], ["Ga", 0.96, 0.2016, 0.9899], ["In", 0.1997, 0.0382, 0.9778], ["Ga", 0.9955, 0.7599, 0.9885], ["In", 0.2393, 0.438, 0.0029], ["Ga", 0.4844, 0.2464, 0.0151], ["In", 0.7808, 0.9761, 0.9949], ["Ga", 0.5099, 0.7331, 0.0135], ["In", 0.7576, 0.4662, 0.9982], ["O", 0.9875, 0.8382, 0.5516], ["O", 0.7681, 0.3968, 0.7393], ["O", 0.8592, 0.1146, 0.951], ["O", 0.7003, 0.5798, 0.8229], ["O", 0.7934, 0.9757, 0.7347], ["O", 0.4676, 0.9564, 0.5099], ["Si", 0.4692, 0.9506, 0.6621], ["O", 0.8162, 0.2331, 0.6049], ["O", 0.1839, 0.4414, 0.7816], ["Si", 0.8909, 0.1987, 0.6456], ["O", 0.6144, 0.1073, 0.7603], ["O", 0.0823, 0.8992, 0.7239], ["O", 0.4881, 0.863, 0.9066], ["O", 0.6519, 0.1074, 0.487], ["O", 0.0286, 0.7158, 0.8455], ["O", 0.8824, 0.3415, 0.9742], ["O", 0.6947, 0.3416, 0.8205], ["Lu", 0.9467, 0.3154, 0.7502], ["O", 0.5881, 0.2456, 0.5692], ["Si", 0.6581, 0.7998, 0.637], ["O", 0.874, 0.9013, 0.4808], ["O", 0.4895, 0.0813, 0.6715], ["O", 0.3444, 0.286, 0.7026], ["Si", 0.4083, 0.4419, 0.8495], ["O", 0.5708, 0.1952, 0.9673], ["O", 0.6874, 0.8069, 0.853], ["Si", 0.2074, 0.8578, 0.7393], ["O", 0.3171, 0.6089, 0.6363], ["O", 0.7734, 0.4477, 0.6577], ["O", 0.3472, 0.3335, 0.8265], ["Lu", 0.7214, 0.142, 0.5488], ["Lu", 0.6129, 0.6134, 0.5545], ["Lu", 0.7338, 0.7746, 0.9237], ["Lu", 0.6598, 0.3696, 0.611], ["O", 0.9529, 0.5666, 0.7723], ["O", 0.1699, 0.4053, 0.6612], ["O", 0.0583, 0.1857, 0.726], ["O", 0.7722, 0.8528, 0.6586], ["O", 0.8246, 0.2413, 0.6882], ["Lu", 0.0579, 0.8467, 0.8892], ["Lu", 0.2178, 0.6029, 0.9099], ["Lu", 0.4506, 0.6849, 0.7052], ["O", 0.2269, 0.8897, 0.8544], ["O", 0.4359, 0.6951, 0.5688], ["Lu", 0.5143, 0.0354, 0.9333], ["O", 0.0595, 0.2673, 0.9003], ["O", 0.8776, 0.854, 0.8852], ["O", 0.5586, 0.8945, 0.6268], ["Si", 0.4793, 0.7309, 0.9206], ["O", 0.2243, 0.2222, 0.5123], ["O", 0.6127, 0.8568, 0.7797], ["O", 0.1416, 0.4883, 0.9532], ["O", 0.6877, 0.9591, 0.938], ["O", 0.2469, 0.8049, 0.5097], ["O", 0.3044, 0.3521, 0.5871], ["Lu", 0.7413, 0.2547, 0.9376], ["Lu", 0.3678, 0.8704, 0.5503], ["O", 0.8426, 0.9952, 0.5616], ["O", 0.9257, 0.0672, 0.6532], ["Lu", 0.8373, 0.6063, 0.631], ["O", 0.8084, 0.272, 0.517], ["O", 0.4851, 0.8782, 0.7047], ["O", 0.4356, 0.0732, 0.8187], ["O", 0.6837, 0.7021, 0.5084], ["Si", 0.2732, 0.7895, 0.8245], ["O", 0.6094, 0.7093, 0.6711], ["O", 0.113, 0.91, 0.6359], ["O", 0.286, 0.9642, 0.7512], ["Lu", 0.905, 0.3865, 0.5559], ["Lu", 0.3492, 0.4101, 0.7579], ["O", 0.2387, 0.9892, 0.5708], ["Lu", 0.9272, 0.8904, 0.6182], ["O", 0.5063, 0.4552, 0.604], ["O", 0.5734, 0.7197, 0.9613], ["O", 0.7008, 0.1671, 0.8796], ["O", 0.3391, 0.464, 0.8923], ["O", 0.5413, 0.4844, 0.515], ["O", 0.618, 0.3173, 0.6787], ["O", 0.4577, 0.1736, 0.8922], ["O", 0.5426, 0.647, 0.8868], ["Si", 0.9247, 0.9386, 0.5266], ["O", 0.1735, 0.151, 0.8513], ["Lu", 0.1498, 0.7314, 0.6565], ["Lu", 0.1829, 0.2259, 0.6812], ["Lu", 0.5131, 0.2124, 0.7145], ["O", 0.1927, 0.7752, 0.782], ["O", 0.8059, 0.6182, 0.902], ["Lu", 0.8558, 0.6856, 0.8406], ["O", 0.0752, 0.6443, 0.7074], ["O", 0.5113, 0.3235, 0.768], ["O", 0.3577, 0.6898, 0.9367], ["Lu", 0.547, 0.6938, 0.8204], ["Si", 0.7454, 0.0689, 0.7673], ["O", 0.9778, 0.722, 0.627], ["O", 0.9815, 0.4845, 0.6158], ["O", 0.1939, 0.1162, 0.631], ["Lu", 0.3572, 0.4338, 0.648], ["O", 0.8318, 0.3691, 0.892], ["Si", 0.9609, 0.5862, 0.7226], ["O", 0.9888, 0.3207, 0.8114], ["O", 0.3437, 0.9343, 0.6389], ["O", 0.5821, 0.648, 0.7516], ["O", 0.8458, 0.6424, 0.7028], ["Si", 0.745, 0.357, 0.6928], ["O", 0.7566, 0.4959, 0.5771], ["O", 0.0944, 0.4941, 0.8665], ["Si", 0.2224, 0.9846, 0.6214], ["O", 0.1097, 0.1841, 0.9829], ["O", 0.5281, 0.3905, 0.8677], ["Si", 0.3166, 0.6481, 0.5877], ["Lu", 0.9965, 0.4237, 0.9195], ["Lu", 0.8097, 0.0216, 0.8914], ["O", 0.2297, 0.7574, 0.5908], ["O", 0.9471, 0.1074, 0.8615], ["Lu", 0.1137, 0.5985, 0.8058], ["Lu", 0.4722, 0.3302, 0.9288], ["Lu", 0.5418, 0.2222, 0.8311], ["O", 0.8421, 0.1665, 0.7713], ["O", 0.0177, 0.034, 0.5086], ["Lu", 0.8404, 0.2564, 0.8399], ["O", 0.0057, 0.2784, 0.6489], ["O", 0.1154, 0.6463, 0.4747], ["Lu", 0.3152, 0.0516, 0.8687], ["Lu", 0.6906, 0.4866, 0.8811], ["O", 0.4023, 0.5139, 0.708], ["O", 0.7075, 0.7238, 0.5992], ["O", 0.0817, 0.7372, 0.9404], ["O", 0.4024, 0.8099, 0.8079], ["O", 0.2406, 0.5681, 0.5566], ["Lu", 0.1298, 0.1307, 0.5519], ["O", 0.0966, 0.0257, 0.9135], ["O", 0.0539, 0.2872, 0.5643], ["Lu", 0.4569, 0.9568, 0.7704], ["O", 0.9765, 0.452, 0.6999], ["O", 0.3808, 0.3407, 0.9848], ["O", 0.2595, 0.6667, 0.846], ["Lu", 0.1855, 0.3944, 0.5399], ["O", 0.0143, 0.4812, 0.516], ["Lu", 0.7217, 0.7693, 0.7257], ["Lu", 0.1169, 0.707, 0.5383], ["Lu", 0.4529, 0.3532, 0.5505], ["O", 0.6445, 0.4149, 0.9443], ["Si", 0.721, 0.8698, 0.8102], ["Lu", 0.9661, 0.0312, 0.7205], ["Si", 0.0345, 0.4158, 0.6541], ["Lu", 0.6335, 0.4636, 0.7772], ["O", 0.8168, 0.7936, 0.7871], ["O", 0.856, 0.8235, 0.9735], ["O", 0.351, 0.395, 0.4885], ["O", 0.7501, 0.0052, 0.8154], ["O", 0.4446, 0.5284, 0.8115], ["O", 0.2713, 0.7737, 0.7058], ["Lu", 0.1548, 0.3394, 0.8377], ["O", 0.3336, 0.0296, 0.9376], ["Si", 0.0673, 0.1357, 0.8844]]}, "definitions": "The barrier for holes is the channel's valence edge less the insulator's, and that for electrons is the insulator's conduction edge less the channel's. By our own rule, the glass's valence edge passes over one filled level for every 20 anions, which in oxides usually puts it 0.2 to 0.7 eV under the highest, and with nitrogen can put it further. Its conduction edge passes over up to as many empty levels that are spread over fewer than ten atoms.", "run_times": ["r²SCAN and HSE06 on the channel's crystal in our DFT code (8 atoms): 279 s on 16 vCPUs (AMD EPYC).", "melt, quench and vibrations of the glass with PET-MAD, 6 runs (106 atoms): 915 to 2,769 s each on 4 vCPUs (AMD EPYC, Intel Xeon).", "r²SCAN relaxation of the glass in our DFT code, 6 runs (106 atoms): 252 to 762 s each on 16 vCPUs (AMD EPYC, Intel Xeon).", "levels of the glass in our DFT code, once with HSE06 and twice with dielectric-dependent PBE0, 6 runs (106 atoms): 599 to 794 s each on 16 vCPUs (Intel Xeon).", "melt and quench of the insulator on the channel with PET-MAD, 10 runs (243 atoms): 1,129 to 1,795 s each on 16 vCPUs (AMD EPYC).", "r²SCAN relaxation of the stack in our DFT code, 10 runs (243 atoms): 319 to 758 s each on 16 vCPUs (AMD EPYC, Intel Xeon)."]}